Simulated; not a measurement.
{"material": "amorphous SiO₂/largely crystalline HfO₂ with an oxide layer of 75% Tm and 25% C", "family": "dipole layers between amorphous silica and largely crystalline hafnia", "design": {"dopant": "Tm", "codopant": "C", "share": 25}, "added_cations_1e14_per_cm2": {"C": 1.81, "Tm": 5.44}, "method": "Learned potentials made this structure. NEP89 quenched the two films, and PET-MAD relaxed them, and then, with every mass set to 25 u, melted the middle of the stack at 5000 K, held it at 3200 K for 4.5 ps, cooled it to 1400 K in 9 ps and then to 100 K, and relaxed it. r²SCAN in our DFT code at 500 eV (PAW, Γ point, dipole correction) then relaxed it for up to 12 steps, towards 0.12 eV/Å. Atoms tagged 0 stayed where the potentials put them, and those tagged 2 moved as one body. The undoped stacks' and crystalline oxides' values were calculated beforehand in our DFT code, with the same PAW files. A threshold shift is the vacuum step of a blank, which is the same stack with a layer of HfO₂, less this stack's. The learned potential is poor for open 4f shells, so it melted Lu in place of Tm, and only the DFT relaxation tells the two apart. There Tm is trivalent, with its 4f electrons held in the core, so their levels are left out of the gap. In trials with C alone, no chain of bonds joined the silica to the hafnia in 12 of 16 cells. The shift of such a cell is that of two separate faces with the oxide between them, and not of a bonded gate stack. About half of the carbon was free CO₂.", "check_against_measurements": "This method missed its check: for six elements, differences between mean shifts were 0.32 V off, where 0.25 was allowed and predicting no change gives 0.44. That supports a large change's direction, and not its size. The other quantities are unchecked. No measured shift was compared for C. No measured shift was compared for Tm.", "limits": "There is no silicon channel, gate metal or fixed charge, and the layer was put at the interface by hand. The potentials have no explicit long-range electrostatics. PET-MAD's energies favour large dipoles more than r²SCAN's do, so it probably exaggerates differences between layers. The slab's free faces can set its gap. The melt's height is fixed by an assumed volume for each oxide, which the added thickness mostly repeats.", "note": "This is one small glass. Its step scatters from glass to glass by 0.6 to 1.2 V, depending on the layer, so only the mean of many is a prediction. A state's shares are as our DFT code divides it among the atoms, and another division would give other shares.", "caution": "Some of these results are doubtful; see the notes after them.", "zero_of_the_shifts": "The blank only adds HfO₂ to HfO₂, which should shift nothing, yet its vacuum step lies 0.26 ± 0.05 V from that of the stack with no layer, for an unknown cause. So the zero of these shifts is unsure by about that much, and those from the blank were mostly more negative than the measured ones.", "threshold_shift_of_all_cells_V": {"mean": -0.318, "standard_error": 0.092, "cells": 124, "mean_from_the_stack_with_no_layer": -0.047}, "r2SCAN": {"vacuum_step_hafnia_less_silica_eV": -1.078, "slab_gap_eV": 3.842, "highest_filled_state_shares": {"Si": 0.0, "O": 0.94, "Hf": 0.06, "Tm": 0.0, "C": 0.0}, "lowest_empty_state_shares": {"Si": 0.0, "O": 0.49, "Hf": 0.47, "Tm": 0.02, "C": 0.03}, "threshold_shift_V": -0.315, "largest_force_left_eV_per_angstrom": 0.816, "dopants": {"C": {"effective_coordination_number": 2.48, "oxygen_bond_angstrom": 1.217, "share_of_its_oxygens_on_Si": 0.0, "share_of_its_oxygens_on_Hf": 0.4}, "Tm": {"effective_coordination_number": 5.29, "oxygen_bond_angstrom": 2.204, "share_of_its_oxygens_on_Si": 0.38, "share_of_its_oxygens_on_Hf": 0.58}}, "Si_O_Si_bridges": 44, "oxygens_on_one_Si": 8, "O_O_bonds": 0}, "structure_from_the_learned_potentials": {"cell_angstrom": [10.5, 10.5, 29.0], "elements": "Si O O O O O O O O O Si Si O Si O O O O O Si O O Si Si Si O O Si O O O O O Si Si Si Si O O O Si O Si O O Si O Si O O O O O O O Si Si O O Si O Si Si O O Si O O O O O Si Hf Hf O Hf Hf O O O Hf O Hf O O O O O O O O O O O Hf Hf O O O O O O O O O O O Hf O O O Hf O Hf Hf O Hf O O Hf O Hf Hf O O Hf O O Hf O O Hf Hf O Hf O O O Hf O Hf O O Hf O O Tm O O Tm O O O Tm O Tm O C Tm O O C O O Tm", "tags": "010010000000111110100001100110100011110101010110101010110010011000011110111212122212222222211122112221121221121212111212122211122111212111121221111111111111111111111", "positions_angstrom": [[1.001, 0.464, 6.042], [0.674, 9.196, 9.757], [0.733, 9.462, 5.415], [10.414, 1.648, 5.7], [2.591, 8.78, 11.466], [9.079, 9.995, 8.379], [3.467, 5.588, 7.254], [7.79, 6.24, 5.054], [2.524, 7.428, 5.428], [0.857, 7.606, 7.366], [3.625, 1.691, 6.505], [9.263, 5.832, 5.636], [9.34, 2.064, 12.161], [4.068, 9.448, 11.485], [5.539, 4.618, 10.36], [7.512, 3.999, 12.037], [7.131, 6.522, 11.436], [1.061, 4.887, 7.603], [0.351, 10.197, 12.151], [0.24, 6.236, 7.996], [2.949, 3.075, 6.992], [9.174, 3.035, 7.733], [0.988, 7.881, 5.764], [7.048, 5.037, 10.801], [1.778, 2.315, 13.988], [4.939, 6.402, 5.105], [7.831, 2.153, 5.675], [0.172, 1.222, 11.642], [2.31, 3.887, 14.073], [4.55, 7.909, 7.186], [4.91, 2.079, 9.75], [6.599, 3.22, 7.733], [0.977, 0.293, 7.647], [2.572, 4.368, 7.866], [7.814, 2.372, 11.591], [0.069, 10.429, 8.927], [0.625, 6.111, 11.171], [7.398, 8.976, 10.243], [10.41, 6.859, 5.044], [5.222, 8.306, 11.789], [3.802, 6.824, 6.22], [7.864, 2.341, 9.972], [9.294, 2.764, 6.11], [7.959, 4.818, 9.481], [5.089, 1.95, 5.838], [6.371, 7.821, 10.775], [3.098, 4.036, 9.378], [7.906, 3.385, 8.71], [1.327, 2.082, 12.42], [3.947, 0.714, 7.739], [4.1, 0.054, 12.59], [9.305, 6.053, 7.26], [0.111, 1.187, 10.015], [6.349, 5.993, 7.215], [10.222, 4.964, 11.802], [4.35, 3.501, 10.265], [7.565, 9.588, 8.709], [6.233, 4.165, 5.279], [0.259, 7.591, 11.833], [6.339, 5.727, 5.609], [6.504, 0.295, 8.484], [4.97, 0.639, 8.985], [0.992, 8.924, 11.326], [2.498, 0.951, 5.594], [7.126, 8.416, 7.69], [6.422, 2.822, 6.146], [9.533, 4.225, 5.384], [0.247, 6.301, 9.587], [5.631, 7.191, 9.481], [2.187, 5.889, 11.491], [4.448, 9.991, 9.983], [5.906, 7.376, 7.921], [1.455, 6.205, 20.158], [9.154, 3.637, 19.246], [0.417, 2.385, 14.861], [8.7, 7.021, 23.528], [4.945, 8.119, 19.686], [1.696, 8.276, 21.943], [9.453, 0.354, 16.136], [1.699, 0.301, 22.138], [3.448, 9.688, 22.427], [5.198, 8.276, 21.945], [3.6, 4.989, 18.485], [10.452, 5.872, 23.951], [3.448, 3.065, 23.898], [8.699, 5.549, 22.142], [10.449, 8.311, 23.9], [5.197, 3.025, 21.942], [6.945, 3.064, 23.897], [6.948, 8.314, 23.903], [3.45, 0.625, 23.952], [5.398, 3.233, 14.758], [0.239, 3.032, 17.792], [3.294, 5.406, 16.33], [3.449, 4.436, 22.427], [10.449, 9.686, 22.43], [4.794, 0.506, 16.827], [8.712, 7.374, 17.797], [10.449, 3.063, 23.896], [6.948, 0.624, 23.956], [1.699, 3.026, 21.942], [7.199, 9.752, 20.338], [0.024, 7.44, 19.87], [3.449, 5.874, 23.954], [3.465, 9.475, 20.21], [8.698, 8.276, 21.945], [5.201, 0.3, 22.138], [9.646, 9.048, 16.828], [8.277, 1.92, 18.354], [5.198, 5.55, 22.138], [8.464, 3.37, 14.915], [6.948, 9.687, 22.432], [3.468, 6.816, 19.811], [1.7, 7.021, 23.525], [9.416, 2.368, 16.478], [0.451, 5.633, 14.998], [8.751, 0.685, 19.872], [8.698, 0.3, 22.142], [4.894, 8.075, 17.725], [5.199, 1.772, 23.525], [0.171, 4.63, 20.262], [8.698, 1.772, 23.527], [5.198, 7.022, 23.528], [6.947, 5.875, 23.952], [10.158, 2.013, 20.16], [4.838, 6.807, 16.065], [7.548, 4.647, 19.787], [10.449, 0.624, 23.952], [1.7, 1.773, 23.525], [3.266, 3.134, 17.936], [10.325, 9.862, 20.375], [1.589, 9.463, 19.389], [6.947, 4.437, 22.427], [1.014, 8.599, 17.486], [10.45, 4.437, 22.426], [6.834, 6.273, 16.016], [5.38, 5.389, 17.798], [1.788, 0.661, 18.748], [8.578, 8.161, 19.775], [1.701, 5.551, 22.135], [7.353, 5.815, 18.02], [3.445, 8.315, 23.897], [8.698, 3.026, 21.943], [1.654, 6.855, 16.38], [3.035, 1.553, 14.609], [5.669, 9.37, 15.438], [6.863, 4.804, 14.516], [8.857, 9.747, 18.464], [4.002, 3.344, 11.854], [3.638, 3.228, 15.879], [6.823, 7.188, 19.642], [5.005, 5.99, 14.131], [8.961, 6.078, 14.142], [3.476, 5.187, 12.878], [10.161, 7.634, 15.292], [1.636, 2.615, 19.487], [1.705, 5.878, 18.167], [5.216, 10.162, 16.163], [9.981, 3.946, 13.568], [3.07, 7.788, 15.55], [2.972, 4.375, 20.27], [9.952, 6.45, 14.787], [6.749, 1.462, 12.275], [8.616, 4.391, 17.408], [4.894, 1.827, 13.136]]}, "structure_after_r2SCAN": {"cell_angstrom": [10.5, 10.5, 29.0], "elements": "Si O O O O O O O O O Si Si O Si O O O O O Si O O Si Si Si O O Si O O O O O Si Si Si Si O O O Si O Si O O Si O Si O O O O O O O Si Si O O Si O Si Si O O Si O O O O O Si Hf Hf O Hf Hf O O O Hf O Hf O O O O O O O O O O O Hf Hf O O O O O O O O O O O Hf O O O Hf O Hf Hf O Hf O O Hf O Hf Hf O O Hf O O Hf O O Hf Hf O Hf O O O Hf O Hf O O Hf O O Tm O O Tm O O O Tm O Tm O C Tm O O C O O Tm", "tags": "010010000000111110100001100110100011110101010110101010110010011000011110111212122212222222211122112221121221121212111212122211122111212111121221111111111111111111111", "positions_angstrom": [[1.001, 0.464, 6.042], [0.721, 9.249, 9.773], [0.733, 9.462, 5.415], [10.414, 1.648, 5.7], [2.575, 8.94, 11.572], [9.079, 9.995, 8.379], [3.467, 5.588, 7.254], [7.79, 6.24, 5.054], [2.524, 7.428, 5.428], [0.857, 7.606, 7.366], [3.625, 1.691, 6.505], [9.263, 5.832, 5.636], [9.188, 2.005, 12.156], [4.085, 9.521, 11.567], [5.501, 4.617, 10.464], [7.615, 4.009, 11.942], [7.122, 6.544, 11.403], [1.061, 4.887, 7.603], [0.258, 10.242, 12.154], [0.24, 6.236, 7.996], [2.949, 3.075, 6.992], [9.174, 3.035, 7.733], [0.988, 7.881, 5.764], [7.031, 5.057, 10.794], [1.504, 2.544, 13.948], [4.939, 6.402, 5.105], [7.831, 2.153, 5.675], [0.065, 1.256, 11.633], [1.976, 4.128, 13.948], [4.55, 7.909, 7.186], [4.936, 2.118, 9.684], [6.599, 3.22, 7.733], [0.977, 0.293, 7.647], [2.572, 4.368, 7.866], [7.701, 2.367, 11.541], [0.064, 10.445, 8.931], [0.583, 6.239, 11.081], [7.375, 8.995, 10.244], [10.41, 6.859, 5.044], [5.194, 8.314, 11.786], [3.802, 6.824, 6.22], [7.832, 2.312, 9.93], [9.294, 2.764, 6.11], [7.905, 4.828, 9.45], [5.089, 1.95, 5.838], [6.347, 7.839, 10.769], [3.099, 4.036, 9.37], [7.906, 3.385, 8.71], [1.195, 2.155, 12.375], [3.947, 0.714, 7.739], [4.208, 0.048, 12.737], [9.305, 6.053, 7.26], [0.046, 1.214, 10.001], [6.349, 5.993, 7.215], [10.331, 5.052, 11.807], [4.336, 3.477, 10.263], [7.565, 9.588, 8.709], [6.233, 4.165, 5.279], [0.245, 7.668, 11.834], [6.339, 5.727, 5.609], [6.504, 0.295, 8.484], [4.974, 0.65, 8.989], [0.988, 9.01, 11.358], [2.498, 0.951, 5.594], [7.126, 8.416, 7.69], [6.422, 2.822, 6.146], [9.533, 4.225, 5.384], [0.042, 6.371, 9.56], [5.607, 7.204, 9.477], [2.17, 6.104, 11.133], [4.445, 10.077, 10.062], [5.906, 7.376, 7.921], [0.552, 6.666, 19.958], [8.263, 4.192, 18.742], [0.065, 2.58, 14.713], [7.728, 7.516, 23.344], [3.976, 8.532, 19.666], [0.725, 8.77, 21.759], [8.763, 0.448, 15.759], [0.728, 0.795, 21.954], [2.477, 10.182, 22.243], [4.227, 8.77, 21.761], [2.837, 5.549, 18.309], [9.481, 6.366, 23.767], [2.477, 3.559, 23.714], [7.728, 6.043, 21.958], [9.478, 8.806, 23.716], [4.226, 3.519, 21.758], [5.974, 3.558, 23.713], [5.977, 8.808, 23.719], [2.479, 1.119, 23.768], [5.162, 3.308, 14.915], [-0.597, 3.658, 17.505], [2.46, 5.893, 16.15], [2.478, 4.931, 22.243], [9.478, 10.18, 22.246], [4.422, 0.767, 17.121], [7.833, 7.739, 17.819], [9.478, 3.557, 23.712], [5.977, 1.118, 23.772], [0.728, 3.52, 21.758], [6.288, 10.294, 20.12], [-0.773, 8.052, 19.667], [2.478, 6.368, 23.77], [2.47, 9.924, 19.951], [7.727, 8.77, 21.761], [4.23, 0.794, 21.954], [8.763, 9.227, 16.652], [7.563, 2.358, 17.866], [4.226, 6.045, 21.954], [8.034, 3.469, 14.878], [5.977, 10.181, 22.248], [2.628, 7.177, 19.929], [0.729, 7.515, 23.341], [8.978, 2.39, 16.195], [-0.118, 5.893, 14.785], [7.813, 1.212, 19.556], [7.727, 0.794, 21.958], [3.949, 7.755, 17.754], [4.228, 2.266, 23.341], [-0.793, 5.16, 19.992], [7.727, 2.266, 23.343], [4.227, 7.516, 23.344], [5.976, 6.369, 23.768], [9.132, 2.618, 19.869], [4.048, 7.172, 15.688], [6.627, 5.078, 19.507], [9.478, 1.118, 23.768], [0.729, 2.267, 23.341], [2.359, 3.717, 17.772], [9.311, 10.404, 20.194], [0.572, 9.933, 19.17], [5.976, 4.931, 22.243], [0.164, 9.013, 17.267], [9.479, 4.931, 22.242], [6.038, 7.043, 15.973], [4.603, 5.234, 17.226], [0.651, 1.147, 18.486], [7.711, 8.696, 19.641], [0.73, 6.045, 21.951], [6.208, 6.425, 17.977], [2.474, 8.809, 23.713], [7.727, 3.52, 21.759], [0.942, 7.307, 16.13], [2.771, 1.874, 14.662], [4.835, 9.59, 15.592], [6.48, 4.964, 15.199], [8.007, 10.193, 18.202], [3.862, 3.294, 11.81], [3.304, 3.781, 15.84], [5.908, 7.709, 19.64], [4.43, 5.909, 14.192], [8.292, 6.092, 14.073], [3.214, 5.201, 12.616], [9.341, 7.751, 15.22], [0.716, 3.161, 19.27], [0.984, 6.489, 18.006], [4.596, 10.418, 16.367], [9.515, 4.114, 13.412], [2.334, 8.266, 15.262], [2.041, 4.839, 20.047], [9.278, 6.567, 14.676], [6.527, 1.613, 12.212], [7.478, 5.099, 17.047], [4.743, 1.941, 13.306]]}, "notes_on_the_results": {"known_limit": "Where our DFT code holds a lanthanide's 4f shell in the core, it uses pslibrary's PAW files with an added f projector. That projector was set by agreement with VASP, so a repeat in VASP isn't wholly independent. "}, "run_times": ["melt and quench of 2 cells with the learned potential PET-MAD, 64 runs (165 atoms): 2,733 to 6,020 s each on 4 vCPUs (AMD EPYC).", "r²SCAN relaxation in our DFT code, 126 runs (165 atoms): 150 to 1,183 s each on 16 vCPUs (AMD EPYC, Intel Xeon).", "HSE06 single point in our DFT code, 4 runs (165 atoms): 540 to 1,807 s each on 16 vCPUs (AMD EPYC, Intel Xeon)."]}